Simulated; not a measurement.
{"formula": "V4MoFe3", "space_group": "Pmmm", "property": "Bader charges", "method": {"name": "r²SCAN, with Bader's analysis of the density", "program": "our DFT code", "known_error": "In our tests on over 100 crystals, our DFT code's and VASP's mean charges of an element differed by 0.01 e in the median, and by about 0.3 e at most, in perchlorates, where our DFT code's match a calculation with all the electrons."}, "notes": ["Sites are numbered by element in the order of the structure's list, and are given only where an element's atoms differ by 0.05 e or more.", "A Bader charge is not an oxidation state: in a salt it's usually smaller, and in an alloy it also counts how the atoms share the space.", "Our own script averages the atoms' charges, and gives any maximum of the density on a bond between two like atoms of a non-metal or metalloid to those atoms.", "Electrons between the atoms, as in an electride, count as an atom's unless the density has a maximum there.", "The remaining notes are on the crystal's structure and ground state.", "r²SCAN puts the magnetic metals Cr, Fe and Co too low in energy beside many of their compounds, so one that has been made can seem unstable, most of all where that element is among its competing phases.", "r²SCAN can give a metal moments that are too large, or that the real one lacks, and can choose the wrong order."], "structure": {"cell": {"a": 2.992, "b": 4.186, "c": 8.379}, "sites": [["V", "1a", 0, 0, 0], ["V", "1c", 0, 0, 0.5], ["V", "2r", 0, 0.5, 0.2549], ["Mo", "1f", 0.5, 0.5, 0], ["Fe", "1h", 0.5, 0.5, 0.5], ["Fe", "2s", 0.5, 0, 0.2535]], "relaxed_in": "r²SCAN", "starting_structure": "a calculated one from the Alexandria database"}, "values": {"mean_charges_e": {"V": 0.75, "Mo": -0.73, "Fe": -0.76}, "charges_of_unlike_sites_e": {"V1": 0.71, "V2": 0.78, "V3": 0.75}, "mean_basin_volumes_Å3": {"V": 10.8, "Mo": 17.5, "Fe": 14.8}}, "ground_state": {"method": "r²SCAN", "program": "our DFT code", "energy_above_hull_meV_per_atom": 53, "magnetic_order": "ferrimagnetic"}, "run_times": {"this_property": ["Our DFT code, r²SCAN single point with Bader charges (8 atoms, 840 k-points, spin-polarised): 84 s on 16 vCPUs (AMD EPYC)."]}}